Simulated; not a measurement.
{"formula": "Li2S", "space_group": "Pnma", "property": "phonon spectrum", "method": {"name": "harmonic phonons by finite displacements in r²SCAN", "program": "The DFT code for the forces and phonopy 4.13 for the interpolation, with our own scripts for the force constants and sums", "known_error": "In our tests of r²SCAN on insulators without moments, the highest optical frequency at Γ, without any longitudinal shift, was typically 1.3% from the measured one (91 crystals) and the entropy at 298 K 1.2% (62), with nine in ten within about 6 and 4%, but one soft polar mode was 30% too low."}, "notes": ["The force constants are from frozen waves at 9 distinct wavevectors, on a superlattice that is at least 14 Å across.", "The LO–TO splitting is from Born charges and ε∞ found by perturbation theory with r²SCAN.", "The optical frequencies at Γ are without the shift of the longitudinal modes.", "The sums over the modes are given whether or not the crystal survives to each temperature, and leave out anharmonicity and thermal expansion.", "An instability between the calculated wavevectors could be missed, as could a weak one to a uniform strain.", "The Debye temperature is that of a Debye spectrum with the same mean frequency, and can lie far from the usual one, which rests on the sound waves.", "The dispersion's lines are in the reciprocal axes of the conventional cell, and run from Γ up to the wave that doubles the primitive cell. A point with * is interpolated, which is least sure for the lowest branches, and can make a real mode imaginary. At ζ = 0 the longitudinal modes have their shift for that direction.", "Wavevectors q are in the reciprocal axes of the conventional cell.", "The remaining notes are on the crystal's structure and ground state.", "A real form can lie above another if it is made at high pressure or temperature. DFT can also misrank two forms, as r²SCAN puts rutile above anatase, and hcp Co above bcc.", "The gap in r²SCAN is typically 20 to 30% too narrow, by our tests."], "values": {"has_imaginary_modes": false, "highest_frequency_cm-1": 499, "optical_frequencies_at_gamma_cm-1": [82, 134, 135, 140, 153, 170, 206, 207, 209, 219, 223, 238, 241, 244, 252, 258, 262, 301, 309, 320, 349, 363, 367, 379, 393, 401, 410, 417, 419, 428, 458, 468, 469], "highest_longitudinal_frequency_at_gamma_cm-1": 499, "frequencies_at_zone_boundary_cm-1": {"q = (0, 0, 1/2)": [49, 49, 96, 96, 131, 131, 159, 159, 177, 177, 213, 213, 228, 228, 236, 236, 245, 245, 265, 265, 305, 305, 362, 362, 377, 377, 380, 380, 386, 386, 418, 418, 458, 458, 493, 493], "q = (1/2, 0, 0)": [93, 93, 94, 94, 131, 131, 154, 154, 179, 179, 202, 202, 209, 209, 226, 226, 233, 233, 276, 276, 309, 309, 355, 355, 385, 385, 388, 388, 418, 418, 418, 418, 455, 455, 489, 489], "q = (1/2, 0, 1/2)": [107, 107, 118, 118, 136, 136, 149, 149, 191, 191, 201, 201, 222, 222, 223, 223, 232, 232, 248, 248, 312, 312, 344, 344, 386, 386, 389, 389, 394, 394, 417, 417, 472, 472, 487, 487], "q = (0, 1/2, 1/2)": [123, 123, 142, 142, 163, 163, 172, 172, 183, 183, 202, 202, 229, 229, 246, 246, 272, 272, 280, 280, 293, 293, 325, 325, 353, 353, 363, 363, 401, 401, 420, 420, 451, 451, 496, 496], "q = (1/2, 1/2, 0)": [124, 124, 124, 124, 171, 171, 171, 171, 206, 206, 206, 206, 226, 226, 226, 226, 259, 259, 259, 259, 318, 318, 318, 318, 362, 362, 362, 362, 405, 405, 405, 405, 481, 481, 481, 481], "q = (1/2, 1/2, 1/2)": [129, 129, 129, 129, 169, 169, 169, 169, 192, 192, 192, 192, 226, 226, 226, 226, 266, 266, 266, 266, 318, 318, 318, 318, 364, 364, 364, 364, 407, 407, 407, 407, 481, 481, 481, 481], "q = (0, 1/2, 0)": [134, 134, 135, 135, 158, 158, 172, 172, 198, 198, 214, 214, 226, 226, 243, 243, 253, 253, 265, 265, 303, 303, 333, 333, 356, 356, 363, 363, 404, 404, 428, 428, 458, 458, 470, 470]}, "dispersion_cm-1": {"(ζ, 0, 0)": {"ζ = 0": [0, 0, 0, 82, 135, 140, 153, 170, 176, 206, 207, 209, 219, 223, 238, 241, 244, 252, 262, 275, 301, 320, 337, 363, 367, 379, 393, 401, 410, 417, 419, 428, 451, 458, 469, 472], "ζ = 1/4*": [52, 53, 94, 95, 123, 126, 152, 161, 179, 200, 204, 206, 211, 215, 228, 240, 240, 245, 269, 273, 307, 315, 344, 360, 372, 382, 392, 395, 412, 417, 419, 425, 452, 458, 479, 482], "ζ = 1/2": [93, 93, 94, 94, 131, 131, 154, 154, 179, 179, 202, 202, 209, 209, 226, 226, 233, 233, 276, 276, 309, 309, 355, 355, 385, 385, 388, 388, 418, 418, 418, 418, 455, 455, 489, 489]}, "(0, ζ, 0)": {"ζ = 0": [0, 0, 0, 82, 134, 135, 140, 153, 170, 207, 209, 219, 223, 238, 241, 244, 252, 258, 262, 301, 309, 320, 320, 349, 363, 367, 379, 401, 410, 417, 419, 428, 458, 468, 469, 471], "ζ = 1/4*": [67, 76, 126, 136, 141, 142, 171, 180, 193, 193, 200, 218, 234, 236, 238, 244, 246, 247, 264, 284, 320, 323, 324, 325, 354, 361, 364, 383, 400, 419, 419, 421, 455, 459, 466, 476], "ζ = 1/2": [134, 134, 135, 135, 158, 158, 172, 172, 198, 198, 214, 214, 226, 226, 243, 243, 253, 253, 265, 265, 303, 303, 333, 333, 356, 356, 363, 363, 404, 404, 428, 428, 458, 458, 470, 470]}, "(0, 0, ζ)": {"ζ = 0": [0, 0, 0, 82, 134, 135, 140, 165, 170, 206, 207, 209, 219, 223, 238, 244, 252, 258, 262, 274, 301, 309, 349, 363, 367, 379, 379, 393, 401, 410, 417, 419, 453, 468, 469, 499], "ζ = 1/4*": [21, 49, 73, 78, 135, 137, 145, 154, 169, 209, 212, 216, 219, 220, 230, 240, 252, 253, 262, 272, 302, 307, 351, 367, 369, 375, 381, 390, 395, 397, 417, 419, 455, 460, 483, 497], "ζ = 1/2": [49, 49, 96, 96, 131, 131, 159, 159, 177, 177, 213, 213, 228, 228, 236, 236, 245, 245, 265, 265, 305, 305, 362, 362, 377, 377, 380, 380, 386, 386, 418, 418, 458, 458, 493, 493]}}, "density_of_states": {"bin_width_cm-1": 25, "percent_of_modes": [0, 0, 1, 2, 4, 7, 7, 7, 9, 10, 8, 1, 7, 4, 8, 5, 8, 2, 6, 5]}, "mean_frequency_cm-1": 281, "mean_frequency_by_element_cm-1": {"Li": 319, "S": 205}, "debye_temperature_of_the_mean_frequency_K": 539, "widest_gap_cm-1": 7, "branch_groups": [{"branches": 32, "range_cm-1": [0, 437], "kinetic_energy_percent": {"Li": 63, "S": 37}}, {"branches": 4, "range_cm-1": [444, 499], "kinetic_energy_percent": {"Li": 93}}], "zero_point_energy_meV_per_atom": 52.3, "vibrational_free_energy_meV_per_atom": {"50 K": 52, "100 K": 51, "200 K": 41, "298 K": 23, "600 K": -73, "1000 K": -258}, "vibrational_entropy_J_per_K_mol_atoms": {"50 K": 0.9, "100 K": 4.7, "200 K": 14.1, "298 K": 21.9, "600 K": 37.8, "1000 K": 50.2}, "isochoric_heat_capacity_J_per_K_mol_atoms": {"50 K": 2.5, "100 K": 9.1, "200 K": 17.7, "298 K": 21.1, "600 K": 23.9, "1000 K": 24.6}, "isochoric_specific_heat_at_298_K_J_per_g_K": 1.38, "mean_on_site_force_constant_N_per_m": {"Li": 47, "S": 93}, "rms_displacement_along_one_axis_at_298_K_Å": {"Li": 0.144, "S": 0.101}, "rms_displacement_along_one_axis_at_0_K_Å": {"Li": 0.095, "S": 0.056}, "rms_displacement_by_axis_at_298_K_Å": {"Li": {"a": 0.142, "b": 0.151, "c": 0.139}, "S": {"a": 0.098, "b": 0.105, "c": 0.101}}}, "measured": ["Measured on Li2S (Fm-3m): highest zone-centre phonon 373 cm⁻¹ (powder, Raman spectroscopy).", "Measured on Li2S (C1, Fm-3m): standard entropy 62.76 J/(mol K) (298.15 K).", "Measured on Li2S (Fm-3m): standard entropy 15 cal/(mol K) (298 K).", "Measured on Li2S (cubic, Fm-3m): standard entropy 60.7 J/(mol K), or 20.2 J/(K·mol of atoms) (298 K)."], "structure": {"cell": {"a": 6.292, "b": 3.802, "c": 7.223}, "sites": [["Li", "4c", 0.0205, 0.25, 0.1647], ["Li", "4c", 0.1409, 0.25, 0.5724], ["S", "4c", 0.255, 0.25, 0.8907]], "relaxed_in": "r²SCAN", "starting_structure": "a calculated one from the Materials Project"}, "ground_state": {"method": "r²SCAN", "program": "dft", "energy_above_hull_meV_per_atom": 60, "magnetic_order": "none"}, "notes_on_the_results": {"notes": ["The zone's boundary is listed only where a wave doubles the cell. The softest mode there has 70% of its kinetic energy on S and 30% on Li, and moves the atoms mostly along b. Li moves furthest.", "The remaining notes are on the crystal's structure and ground state.", "The crystal lies 60 meV per atom above another structure of this formula, a measured one (COD 1539542) in space group Fm-3m."]}, "run_times": {"this_property": ["r²SCAN single point, 51 runs: from 7 s (12 atoms, 64 k-points) to 28 s (24 atoms, 32 k-points) on 4 vCPUs (Intel Xeon), summing to 17 min.", "r²SCAN single point, 18 runs (48 atoms, 16 k-points): 5 to 16 s each on 16 vCPUs, summing to 3.1 min.", "r²SCAN DFPT permittivity and Born charges with their ground state (12 atoms, 54 k-points, further k-points of its own for the field's response): 11 s on 16 vCPUs (Intel Xeon).", "phonopy, phonon spectrum and thermal properties from given force constants (12 atoms): 3 s on 4 vCPUs (AMD EPYC).", "phonopy, phonon density of states from given force constants (12 atoms): 2 s on 4 vCPUs (AMD EPYC).", "phonopy, phonon dispersion from given force constants (12 atoms): 2 s on 4 vCPUs (AMD EPYC).", "Together these used 2.0 vCPU-hours."]}}